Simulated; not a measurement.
{"series": "dissociative adsorption, as the site changes (reaction: SiH₃CH₃(g) → SiH₂CH₃* + H*; crystal: Si; face: (110); cover of the other sites: H)", "what_changes": "the site", "about": "These values are gathered from the members' own records, and the series may have further members that aren't given here. A pair of members is compared in the methods that have both. The methods disagree on it if two put it in opposite orders, each by more than any stated margin, and it's otherwise too close to tell if one is within that margin. Signs are counted likewise. A percentage is null where the mean size is within the margin. Agreement between methods doesn't show that they're right.", "quantities": [{"quantity": "the barrier from the lowest earlier minimum on the surface to the saddle, in eV", "methods_and_checks": [{"for": ["at two bonded surface atoms (bare Si and bare Si)"], "about": "Plane-wave PAW DFT on slabs in the DFT code, with no zero-point terms. A learned potential proposed the structures, r²SCAN+rVV10 converged them, and any other method is a single point on those. This sort of step missed our check against measurements. Against 3 measured activation energies of hydrides' and HCl's sticking on Si(001) and Ge(001), with zero-point terms added and the lowest of our mechanisms for each, r²SCAN+rVV10 was off by 0.33 eV on average (98% of their mean size), and too low in each. On the same structures the error was 0.26 eV (77%) in HSE06-D3(BJ), 0.21 eV (62%) in rev-vdW-DF2, 0.19 eV (57%) in RPBE. An apparent activation energy of sticking is only a rough measure of the saddle's energy from the gas. RPBE has no dispersion term, so can put a state that dispersion binds, as it does a large adsorbed molecule, far too high. The methods' agreement is therefore also counted without it. A value “on a cluster” is a hybrid's on the slab, corrected to the named method on a cluster that is cut from it, and so isn't independent of that hybrid's."}, {"for": ["at two top atoms that face each other across a trough (bare Si and bare Si)"], "about": "Plane-wave PAW DFT on slabs in the DFT code, with no zero-point terms. A learned potential proposed the structures, r²SCAN+rVV10 converged them, and any other method is a single point on those. This sort of step missed our check against measurements. Against 3 measured activation energies of hydrides' and HCl's sticking on Si(001) and Ge(001), with zero-point terms added and the lowest of our mechanisms for each, r²SCAN+rVV10 was off by 0.33 eV on average (98% of their mean size), and too low in each. On the same structures the error was 0.26 eV (77%) in HSE06-D3(BJ), 0.21 eV (62%) in rev-vdW-DF2, 0.19 eV (57%) in RPBE. An apparent activation energy of sticking is only a rough measure of the saddle's energy from the gas. RPBE has no dispersion term, so can put a state that dispersion binds, as it does a large adsorbed molecule, far too high. The methods' agreement is therefore also counted without it."}], "members": [{"member": "at two bonded surface atoms (bare Si and bare Si)", "r²SCAN+rVV10": 0.36, "CCSD(T) on a cluster": 0.47, "HSE06-D3(BJ)": 0.37, "rev-vdW-DF2": 0.42, "RPBE": 0.37, "ωB97M-V on a cluster": 0.48}, {"member": "at two top atoms that face each other across a trough (bare Si and bare Si)", "r²SCAN+rVV10": 0.05, "HSE06-D3(BJ)": 0.06, "rev-vdW-DF2": 0.04, "RPBE": 0.05}], "agreement": {"margin": 0.03, "all methods but CCSD(T) on a cluster and RPBE and ωB97M-V on a cluster": {"on_each_member's_sign": {"agree": 2, "disagree": 0}, "on_each_pair's_order": {"agree": 1, "disagree": 0}}, "all methods": {"on_each_member's_sign": {"agree": 2, "disagree": 0}, "on_each_pair's_order": {"agree": 1, "disagree": 0}}, "HSE06-D3(BJ) against r²SCAN+rVV10": {"on_each_member's_sign": {"agree": 2, "disagree": 0}, "on_each_pair's_order": {"agree": 1, "disagree": 0}, "mean_difference": 0.01, "mean_absolute_difference_as_percent_of_the_mean_size": 4.9, "mean_absolute_difference_in_changes_between_members_as_percent_of_their_mean_size": 0.0}, "rev-vdW-DF2 against r²SCAN+rVV10": {"on_each_member's_sign": {"agree": 2, "disagree": 0}, "on_each_pair's_order": {"agree": 1, "disagree": 0}, "mean_difference": 0.025, "mean_absolute_difference_as_percent_of_the_mean_size": 17.1, "mean_absolute_difference_in_changes_between_members_as_percent_of_their_mean_size": 22.6}, "RPBE against r²SCAN+rVV10": {"on_each_member's_sign": {"agree": 2, "disagree": 0}, "on_each_pair's_order": {"agree": 1, "disagree": 0}, "mean_difference": 0.005, "mean_absolute_difference_as_percent_of_the_mean_size": 2.4, "mean_absolute_difference_in_changes_between_members_as_percent_of_their_mean_size": 3.2}}}, {"quantity": "the largest rise on the whole way from the reactants to the products, any desorption included, in eV", "methods_and_checks": [{"for": ["at two bonded surface atoms (bare Si and bare Si)"], "about": "Plane-wave PAW DFT on slabs in the DFT code, with no zero-point terms. A learned potential proposed the structures, r²SCAN+rVV10 converged them, and any other method is a single point on those. This sort of step missed our check against measurements. Against 3 measured activation energies of hydrides' and HCl's sticking on Si(001) and Ge(001), with zero-point terms added and the lowest of our mechanisms for each, r²SCAN+rVV10 was off by 0.33 eV on average (98% of their mean size), and too low in each. On the same structures the error was 0.26 eV (77%) in HSE06-D3(BJ), 0.21 eV (62%) in rev-vdW-DF2, 0.19 eV (57%) in RPBE. An apparent activation energy of sticking is only a rough measure of the saddle's energy from the gas. RPBE has no dispersion term, so can put a state that dispersion binds, as it does a large adsorbed molecule, far too high. The methods' agreement is therefore also counted without it. A value “on a cluster” is a hybrid's on the slab, corrected to the named method on a cluster that is cut from it, and so isn't independent of that hybrid's."}, {"for": ["at two top atoms that face each other across a trough (bare Si and bare Si)"], "about": "Plane-wave PAW DFT on slabs in the DFT code, with no zero-point terms. A learned potential proposed the structures, r²SCAN+rVV10 converged them, and any other method is a single point on those. This sort of step missed our check against measurements. Against 3 measured activation energies of hydrides' and HCl's sticking on Si(001) and Ge(001), with zero-point terms added and the lowest of our mechanisms for each, r²SCAN+rVV10 was off by 0.33 eV on average (98% of their mean size), and too low in each. On the same structures the error was 0.26 eV (77%) in HSE06-D3(BJ), 0.21 eV (62%) in rev-vdW-DF2, 0.19 eV (57%) in RPBE. An apparent activation energy of sticking is only a rough measure of the saddle's energy from the gas. RPBE has no dispersion term, so can put a state that dispersion binds, as it does a large adsorbed molecule, far too high. The methods' agreement is therefore also counted without it."}], "members": [{"member": "at two bonded surface atoms (bare Si and bare Si)", "r²SCAN+rVV10": 0.36, "CCSD(T) on a cluster": 0.47, "HSE06-D3(BJ)": 0.37, "rev-vdW-DF2": 0.42, "RPBE": 0.47, "ωB97M-V on a cluster": 0.48}, {"member": "at two top atoms that face each other across a trough (bare Si and bare Si)", "r²SCAN+rVV10": 0.05, "HSE06-D3(BJ)": 0.06, "rev-vdW-DF2": 0.04, "RPBE": 0.27}], "agreement": {"margin": 0.03, "all methods but CCSD(T) on a cluster and RPBE and ωB97M-V on a cluster": {"on_each_member's_sign": {"agree": 2, "disagree": 0}, "on_each_pair's_order": {"agree": 1, "disagree": 0}}, "all methods": {"on_each_member's_sign": {"agree": 2, "disagree": 0}, "on_each_pair's_order": {"agree": 1, "disagree": 0}}, "HSE06-D3(BJ) against r²SCAN+rVV10": {"on_each_member's_sign": {"agree": 2, "disagree": 0}, "on_each_pair's_order": {"agree": 1, "disagree": 0}, "mean_difference": 0.01, "mean_absolute_difference_as_percent_of_the_mean_size": 4.9, "mean_absolute_difference_in_changes_between_members_as_percent_of_their_mean_size": 0.0}, "rev-vdW-DF2 against r²SCAN+rVV10": {"on_each_member's_sign": {"agree": 2, "disagree": 0}, "on_each_pair's_order": {"agree": 1, "disagree": 0}, "mean_difference": 0.025, "mean_absolute_difference_as_percent_of_the_mean_size": 17.1, "mean_absolute_difference_in_changes_between_members_as_percent_of_their_mean_size": 22.6}, "RPBE against r²SCAN+rVV10": {"on_each_member's_sign": {"agree": 2, "disagree": 0}, "on_each_pair's_order": {"agree": 1, "disagree": 0}, "mean_difference": 0.165, "mean_absolute_difference_as_percent_of_the_mean_size": 80.5, "mean_absolute_difference_in_changes_between_members_as_percent_of_their_mean_size": 35.5}}}, {"quantity": "the saddle's energy from the gas, in eV", "methods_and_checks": [{"for": ["at two bonded surface atoms (bare Si and bare Si)"], "about": "Plane-wave PAW DFT on slabs in the DFT code, with no zero-point terms. A learned potential proposed the structures, r²SCAN+rVV10 converged them, and any other method is a single point on those. This sort of step missed our check against measurements. Against 3 measured activation energies of hydrides' and HCl's sticking on Si(001) and Ge(001), with zero-point terms added and the lowest of our mechanisms for each, r²SCAN+rVV10 was off by 0.33 eV on average (98% of their mean size), and too low in each. On the same structures the error was 0.26 eV (77%) in HSE06-D3(BJ), 0.21 eV (62%) in rev-vdW-DF2, 0.19 eV (57%) in RPBE. An apparent activation energy of sticking is only a rough measure of the saddle's energy from the gas. RPBE has no dispersion term, so can put a state that dispersion binds, as it does a large adsorbed molecule, far too high. The methods' agreement is therefore also counted without it. A value “on a cluster” is a hybrid's on the slab, corrected to the named method on a cluster that is cut from it, and so isn't independent of that hybrid's."}, {"for": ["at two top atoms that face each other across a trough (bare Si and bare Si)"], "about": "Plane-wave PAW DFT on slabs in the DFT code, with no zero-point terms. A learned potential proposed the structures, r²SCAN+rVV10 converged them, and any other method is a single point on those. This sort of step missed our check against measurements. Against 3 measured activation energies of hydrides' and HCl's sticking on Si(001) and Ge(001), with zero-point terms added and the lowest of our mechanisms for each, r²SCAN+rVV10 was off by 0.33 eV on average (98% of their mean size), and too low in each. On the same structures the error was 0.26 eV (77%) in HSE06-D3(BJ), 0.21 eV (62%) in rev-vdW-DF2, 0.19 eV (57%) in RPBE. An apparent activation energy of sticking is only a rough measure of the saddle's energy from the gas. RPBE has no dispersion term, so can put a state that dispersion binds, as it does a large adsorbed molecule, far too high. The methods' agreement is therefore also counted without it."}], "members": [{"member": "at two bonded surface atoms (bare Si and bare Si)", "r²SCAN+rVV10": -0.15, "CCSD(T) on a cluster": 0.01, "HSE06-D3(BJ)": -0.24, "rev-vdW-DF2": -0.04, "RPBE": 0.47, "ωB97M-V on a cluster": -0.07}, {"member": "at two top atoms that face each other across a trough (bare Si and bare Si)", "r²SCAN+rVV10": -0.2, "HSE06-D3(BJ)": -0.34, "rev-vdW-DF2": -0.37, "RPBE": 0.27}], "agreement": {"margin": 0.03, "all methods but CCSD(T) on a cluster and RPBE and ωB97M-V on a cluster": {"on_each_member's_sign": {"agree": 2, "disagree": 0}, "on_each_pair's_order": {"agree": 1, "disagree": 0}}, "all methods": {"on_each_member's_sign": {"agree": 0, "disagree": 2}, "on_each_pair's_order": {"agree": 1, "disagree": 0}}, "HSE06-D3(BJ) against r²SCAN+rVV10": {"on_each_member's_sign": {"agree": 2, "disagree": 0}, "on_each_pair's_order": {"agree": 1, "disagree": 0}, "mean_difference": -0.115, "mean_absolute_difference_as_percent_of_the_mean_size": 65.7, "mean_absolute_difference_in_changes_between_members_as_percent_of_their_mean_size": 100.0}, "rev-vdW-DF2 against r²SCAN+rVV10": {"on_each_member's_sign": {"agree": 2, "disagree": 0}, "on_each_pair's_order": {"agree": 1, "disagree": 0}, "mean_difference": -0.03, "mean_absolute_difference_as_percent_of_the_mean_size": 80.0, "mean_absolute_difference_in_changes_between_members_as_percent_of_their_mean_size": 560.0}, "RPBE against r²SCAN+rVV10": {"on_each_member's_sign": {"agree": 0, "disagree": 2}, "on_each_pair's_order": {"agree": 1, "disagree": 0}, "mean_difference": 0.545, "mean_absolute_difference_as_percent_of_the_mean_size": 311.4, "mean_absolute_difference_in_changes_between_members_as_percent_of_their_mean_size": 300.0}}}, {"quantity": "the adsorption energy, in eV", "methods_and_checks": [{"for": ["at two bonded surface atoms (bare Si and bare Si)"], "about": "Plane-wave PAW DFT on slabs in the DFT code, with no zero-point terms. A learned potential proposed the structures, r²SCAN+rVV10 converged them, and any other method is a single point on those. This sort of step missed our check against measurements. Against 3 measured activation energies of hydrides' and HCl's sticking on Si(001) and Ge(001), with zero-point terms added and the lowest of our mechanisms for each, r²SCAN+rVV10 was off by 0.33 eV on average (98% of their mean size), and too low in each. On the same structures the error was 0.26 eV (77%) in HSE06-D3(BJ), 0.21 eV (62%) in rev-vdW-DF2, 0.19 eV (57%) in RPBE. An apparent activation energy of sticking is only a rough measure of the saddle's energy from the gas. RPBE has no dispersion term, so can put a state that dispersion binds, as it does a large adsorbed molecule, far too high. The methods' agreement is therefore also counted without it. A value “on a cluster” is a hybrid's on the slab, corrected to the named method on a cluster that is cut from it, and so isn't independent of that hybrid's."}, {"for": ["at two top atoms that face each other across a trough (bare Si and bare Si)"], "about": "Plane-wave PAW DFT on slabs in the DFT code, with no zero-point terms. A learned potential proposed the structures, r²SCAN+rVV10 converged them, and any other method is a single point on those. This sort of step missed our check against measurements. Against 3 measured activation energies of hydrides' and HCl's sticking on Si(001) and Ge(001), with zero-point terms added and the lowest of our mechanisms for each, r²SCAN+rVV10 was off by 0.33 eV on average (98% of their mean size), and too low in each. On the same structures the error was 0.26 eV (77%) in HSE06-D3(BJ), 0.21 eV (62%) in rev-vdW-DF2, 0.19 eV (57%) in RPBE. An apparent activation energy of sticking is only a rough measure of the saddle's energy from the gas. RPBE has no dispersion term, so can put a state that dispersion binds, as it does a large adsorbed molecule, far too high. The methods' agreement is therefore also counted without it."}], "members": [{"member": "at two bonded surface atoms (bare Si and bare Si)", "r²SCAN+rVV10": -0.51, "CCSD(T) on a cluster": -0.47, "HSE06-D3(BJ)": -0.61, "rev-vdW-DF2": -0.46, "RPBE": 0.1, "ωB97M-V on a cluster": -0.55}, {"member": "at two top atoms that face each other across a trough (bare Si and bare Si)", "r²SCAN+rVV10": -0.25, "HSE06-D3(BJ)": -0.4, "rev-vdW-DF2": -0.41, "RPBE": 0.22}], "agreement": {"margin": 0.03, "all methods but CCSD(T) on a cluster and RPBE and ωB97M-V on a cluster": {"on_each_member's_sign": {"agree": 2, "disagree": 0}, "on_each_pair's_order": {"agree": 1, "disagree": 0}}, "all methods": {"on_each_member's_sign": {"agree": 0, "disagree": 2}, "on_each_pair's_order": {"agree": 1, "disagree": 0}}, "HSE06-D3(BJ) against r²SCAN+rVV10": {"on_each_member's_sign": {"agree": 2, "disagree": 0}, "on_each_pair's_order": {"agree": 1, "disagree": 0}, "mean_difference": -0.125, "mean_absolute_difference_as_percent_of_the_mean_size": 32.9, "mean_absolute_difference_in_changes_between_members_as_percent_of_their_mean_size": 19.2}, "rev-vdW-DF2 against r²SCAN+rVV10": {"on_each_member's_sign": {"agree": 2, "disagree": 0}, "on_each_pair's_order": {"agree": 1, "disagree": 0}, "mean_difference": -0.055, "mean_absolute_difference_as_percent_of_the_mean_size": 27.6, "mean_absolute_difference_in_changes_between_members_as_percent_of_their_mean_size": 80.8}, "RPBE against r²SCAN+rVV10": {"on_each_member's_sign": {"agree": 0, "disagree": 2}, "on_each_pair's_order": {"agree": 1, "disagree": 0}, "mean_difference": 0.54, "mean_absolute_difference_as_percent_of_the_mean_size": 142.1, "mean_absolute_difference_in_changes_between_members_as_percent_of_their_mean_size": 53.8}}}, {"quantity": "the reaction energy, in eV", "methods_and_checks": [{"for": ["at two bonded surface atoms (bare Si and bare Si)"], "about": "Plane-wave PAW DFT on slabs in the DFT code, with no zero-point terms. A learned potential proposed the structures, r²SCAN+rVV10 converged them, and any other method is a single point on those. This sort of step missed our check against measurements. Against 3 measured activation energies of hydrides' and HCl's sticking on Si(001) and Ge(001), with zero-point terms added and the lowest of our mechanisms for each, r²SCAN+rVV10 was off by 0.33 eV on average (98% of their mean size), and too low in each. On the same structures the error was 0.26 eV (77%) in HSE06-D3(BJ), 0.21 eV (62%) in rev-vdW-DF2, 0.19 eV (57%) in RPBE. An apparent activation energy of sticking is only a rough measure of the saddle's energy from the gas. RPBE has no dispersion term, so can put a state that dispersion binds, as it does a large adsorbed molecule, far too high. The methods' agreement is therefore also counted without it. A value “on a cluster” is a hybrid's on the slab, corrected to the named method on a cluster that is cut from it, and so isn't independent of that hybrid's."}, {"for": ["at two top atoms that face each other across a trough (bare Si and bare Si)"], "about": "Plane-wave PAW DFT on slabs in the DFT code, with no zero-point terms. A learned potential proposed the structures, r²SCAN+rVV10 converged them, and any other method is a single point on those. This sort of step missed our check against measurements. Against 3 measured activation energies of hydrides' and HCl's sticking on Si(001) and Ge(001), with zero-point terms added and the lowest of our mechanisms for each, r²SCAN+rVV10 was off by 0.33 eV on average (98% of their mean size), and too low in each. On the same structures the error was 0.26 eV (77%) in HSE06-D3(BJ), 0.21 eV (62%) in rev-vdW-DF2, 0.19 eV (57%) in RPBE. An apparent activation energy of sticking is only a rough measure of the saddle's energy from the gas. RPBE has no dispersion term, so can put a state that dispersion binds, as it does a large adsorbed molecule, far too high. The methods' agreement is therefore also counted without it."}], "members": [{"member": "at two bonded surface atoms (bare Si and bare Si)", "r²SCAN+rVV10": -2.4, "CCSD(T) on a cluster": -2.41, "HSE06-D3(BJ)": -2.5, "rev-vdW-DF2": -2.18, "RPBE": -1.63, "ωB97M-V on a cluster": -2.41}, {"member": "at two top atoms that face each other across a trough (bare Si and bare Si)", "r²SCAN+rVV10": -2.4, "HSE06-D3(BJ)": -2.57, "rev-vdW-DF2": -2.39, "RPBE": -1.79}], "agreement": {"margin": 0.03, "all methods but CCSD(T) on a cluster and RPBE and ωB97M-V on a cluster": {"on_each_member's_sign": {"agree": 2, "disagree": 0}, "on_each_pair's_order": {"agree": 0, "disagree": 0, "too_close_to_tell": 1}}, "all methods": {"on_each_member's_sign": {"agree": 2, "disagree": 0}, "on_each_pair's_order": {"agree": 0, "disagree": 0, "too_close_to_tell": 1}}, "HSE06-D3(BJ) against r²SCAN+rVV10": {"on_each_member's_sign": {"agree": 2, "disagree": 0}, "on_each_pair's_order": {"agree": 0, "disagree": 0, "too_close_to_tell": 1}, "mean_difference": -0.135, "mean_absolute_difference_as_percent_of_the_mean_size": 5.6, "mean_absolute_difference_in_changes_between_members_as_percent_of_their_mean_size": null}, "rev-vdW-DF2 against r²SCAN+rVV10": {"on_each_member's_sign": {"agree": 2, "disagree": 0}, "on_each_pair's_order": {"agree": 0, "disagree": 0, "too_close_to_tell": 1}, "mean_difference": 0.115, "mean_absolute_difference_as_percent_of_the_mean_size": 4.8, "mean_absolute_difference_in_changes_between_members_as_percent_of_their_mean_size": null}, "RPBE against r²SCAN+rVV10": {"on_each_member's_sign": {"agree": 2, "disagree": 0}, "on_each_pair's_order": {"agree": 0, "disagree": 0, "too_close_to_tell": 1}, "mean_difference": 0.69, "mean_absolute_difference_as_percent_of_the_mean_size": 28.8, "mean_absolute_difference_in_changes_between_members_as_percent_of_their_mean_size": null}}}]}